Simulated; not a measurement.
{"fragment": "Ta", "formula": "Ta", "covered_by": "Al*, 9 in the cell, or 6.5 a nm²", "face": "Al₃Ta(110)", "about": "Part of a network of reactions for the thermal atomic layer deposition of Al3Ta on itself. The slab was cut from the crystal at rev-vdW-DF2's lattice (a = 3.846, c = 8.550 Å), and is 8.1 Å thick, with its lowest 57% of atoms held and Al outermost. In rev-vdW-DF2 it had the lowest surface energy of 23 endings of 9 low-index faces that aren't polar, each in its smallest cell, at chemical potentials midway between those of the film's equilibria with its two neighbouring solids. In rev-vdW-DF2's tests of this slab with Cl, CO and an adatom, a finer k-mesh than the energies' moved an energy of adsorption by up to 0.01 eV (0.7%), a wider cell (where the site was the same) by 0.01 eV (0.6%), and more held layers by 0.04 eV (2.3%), where the percentages are of those energies' mean size.", "method": "Plane-wave PAW DFT in our DFT code. rev-vdW-DF2 made the structures and vibrations, from starts that learned potentials proposed, and r²SCAN+rVV10, optB88-vdW and RPBE are single points on those structures. optB88-vdW is close kin to rev-vdW-DF2, so their agreement shows little. RPBE has no dispersion, so it binds large fragments too weakly, to the slab and to each other. A star marks what is adsorbed. Energies are electronic, with no zero-point energy unless they say so. PET-MAD ran with D3 dispersion. The slab is Al66Ta18, with its lowest 48 atoms held, in a cell of 1.40 nm² by 22.5 Å, with a dipole correction. Its k-mesh is 2×2 shifted for structures and 3×3 for energies, which are extrapolated from a Gaussian smearing of 0.2 eV. Each energy had a search for lower electronic states. rev-vdW-DF2's also tested for a magnet, and the other methods have spin only where it found one. In a bond or a structure the slab's atoms are marked (s) and the layer's (l), and z is from the slab's highest atom under the layer alone. Atoms count as bonded within 1.22 times the sum of their covalent radii plus 0.1 Å, and hollows of different stacking aren't told apart. Wavenumbers are with the slab held still, so by the reduced mass the stretch of a bond to one of its atoms is too low, by up to about half where that atom is much the lighter. The layer is held still too, so the stretch of a heavy atom's bond to one of its light atoms can be several times too low. The layer serves as the surface. Its atoms stay near their places in the lowest arrangement found in which all touch the slab, and none of the slab's moves by over about 1.8 Å. Each energy is taken against that layer alone. Whatever the equation names is added to the whole layer. Whether such a layer would form, or last at a process's temperature, isn't tested here.", "the_layer_alone_in_rev-vdW-DF2": {"copies_by_their_bonds": {"Al to 5 Al": 5, "Al to 4 Al and 1 Ta": 4}, "contacts_of_bonding_length_between_copies": {"Al–Al": 8}}, "known_errors": ["Against 9 binding energies of H, O and small molecules on Ru, Rh and Ir, derived from measurements, the mean absolute error was 0.33 eV (29% of the mean size) in rev-vdW-DF2, 0.49 (43%) in r²SCAN+rVV10, 0.33 (29%) in optB88-vdW and 0.29 (25%) in RPBE. In rev-vdW-DF2, all of them were too strong. RPBE's error is mostly that of NH₃ and two alkanes, which it binds too weakly or not at all. In rev-vdW-DF2, 7 differences between them of over 0.2 eV (0.61 on average) were 25% off, and 100% had the right sign. So rev-vdW-DF2 missed our pass mark (0.2 eV and 25%, with differences under 50% off and 85% right in sign). Trends between faces are barely tested. No measured case had a halogen, a precursor or a large ligand, or was on Mo or a compound.", "That check is of clean faces. Among spectators only two values were checked, water's binding among O on Ru and CO's barrier to burning among O on Rh (with 0.44 of a layer, against the measured 0.5), and the mean absolute error was 0.18 eV (20% of the mean size) in rev-vdW-DF2, 0.33 (37%) in r²SCAN+rVV10, 0.18 (21%) in optB88-vdW and 0.27 (30%) in RPBE. These are too few for a pass.", "A lower arrangement may exist. A fragment that is no step's reactant has seldom had such a start.", "Of 161 random states and tops on covered faces, a search twice as long from another seed found one lower by over 0.1 eV for 29 (18%), by 1.12 eV at most, and only a higher one for 25. It found one for 1 of the 2 that had none.", "In 14 random cases with no spin in the narrower cells, VASP's r²SCAN+rVV10 gave the saddles' heights over their two ends within 0.008 eV of this program's on average (1.0% of their mean size), and 0.04 eV at worst."], "search": "The learned potential PET-MAD relaxed 32 starts. Another learned potential relaxed the lowest again, with more starts. DFT relaxed 3 of the proposed structures.", "reaction": "Ta(solid) → Ta*", "its_energy_eV": {"covered": {"rev-vdW-DF2": 1.6, "r²SCAN+rVV10": 1.69, "optB88-vdW": 1.58, "RPBE": 1.5, "range": "0.19 eV, 12% of their mean size (0.11 eV without RPBE)", "signs": "agree"}, "clean": {"rev-vdW-DF2": 2.2, "r²SCAN+rVV10": 2.41, "optB88-vdW": 2.14, "RPBE": 2.03}}, "rise_from_the_clean_face_eV": {"rev-vdW-DF2": -0.6, "r²SCAN+rVV10": -0.72, "optB88-vdW": -0.56, "RPBE": -0.53, "range": "0.19 eV, 32% of their mean size (0.16 eV without RPBE)", "signs": "agree"}, "in_rev-vdW-DF2": {"bonded": "Ta to 6 Al and 1 Ta", "bonded_on_the_clean_face": "Ta to 6 Al and 1 Ta", "bonds_to_the_slab_Å": {"Ta1–Ta(s)": [2.56], "Ta1–Al(s)": [2.7, 2.71, 2.9, 2.9, 3.13], "Ta1–Al(l)": [2.78]}, "bader_charge_e": -0.37, "work_function_eV": {"the_layer_alone": 4.29, "with_it": 4.18}, "wavenumbers_cm-1": "92 105 151", "structure_Å": "Ta1 0.00 0.00 1.09; Ta(s) -0.40 0.00 -1.44; Al(s) 2.33 0.00 -1.01; Al(s) -1.63 2.15 0.03; Al(s) 1.08 -2.28 0.12; Al(s) 1.08 2.28 0.12; Al(s) -1.63 -2.15 0.03; Al(l) -2.77 0.00 1.28"}, "notes_on_the_results": {"doubts": ["In rev-vdW-DF2 1 of 3 starts of Ta* didn't stay as they were. The lowest of those moved an atom of the surface by 2.0 Å, 0.08 eV above the given state."]}, "run_times": ["a search for a fragment's layers with the learned potential PET-MAD (114 atoms): 2,377 s on 16 vCPUs (AMD EPYC).", "anneals by molecular dynamics, and relaxations with a learned potential, and not DFT (93 atoms): 103 s on one shared H100.", "relaxations with a learned potential, and not DFT, 2 runs (93 to 94 atoms): 2 to 3 s each on one shared H100.", "rev-vdW-DF2 relaxation of a slab in our DFT code, 8 runs (93 to 94 atoms): 65 to 246 s each on 16 vCPUs (AMD EPYC, Intel Xeon).", "rev-vdW-DF2 single point on a slab in our DFT code, with a search for lower electronic states, 4 runs (93 to 94 atoms): 18 to 324 s each on 16 vCPUs (AMD EPYC).", "a search for a fragment's poses with the learned potential PET-MAD (94 atoms): 158 s on 16 vCPUs (Intel Xeon).", "r²SCAN+rVV10 single point on a slab in our DFT code, with a search for lower electronic states, 2 runs (93 to 94 atoms): 167 to 223 s each on 16 vCPUs (AMD EPYC, Intel Xeon).", "optB88-vdW single point on a slab in our DFT code, with a search for lower electronic states, 2 runs (93 to 94 atoms): 58 to 60 s each on 16 vCPUs (AMD EPYC, Intel Xeon).", "RPBE single point on a slab in our DFT code, with a search for lower electronic states, 2 runs (93 to 94 atoms): 63 to 64 s each on 16 vCPUs (Intel Xeon).", "rev-vdW-DF2 force constants of an adsorbate by finite differences in our DFT code (94 atoms): 284 s on 16 vCPUs (Intel Xeon)."]}